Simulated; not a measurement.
{"conductor": "Ni (fcc)", "space_group": "Fm-3m (225)", "shape": "a free-standing (100) film", "atoms_in_the_bare_cut's_repeat": "Ni3", "nominal_thickness_nm_at_PBEsol's_lattice": 0.52, "series": ["The (100) films of Ni (fcc)"], "about": "The ballistic conductance counts the channels that are open along the current, with the atoms at rest. It's the most that this perfect periodic structure could pass, with ideal contacts, and isn't a resistivity: a real line conducts far less once it's longer than a mean free path, and roughness can scatter its surface's states most.", "method": "Plane-wave PAW DFT in VASP, in PBEsol, r²SCAN and RPBE, at 450 eV, with the datasets Ni, about 15 Å of vacuum and no dipole correction. The structure is PBEsol's, and in r²SCAN and RPBE it's scaled evenly to that method's own bulk volume, without being relaxed again. The self-consistent run, which gives the work function, has a Gaussian smearing of 0.06 eV, and k-points that span 60 Å or more. In its fixed potential we took the bands and their slopes at 1702 k-points in PBEsol, on a mesh that is 3 times as fine near the Fermi level. Our own script then continued each level linearly across its cell of that mesh, found the chemical potential at 300 K, and averaged the number of open channels over the electrons' energies. The bulk's values are calculated likewise, along the same direction. The nominal thickness is that of a layer that holds the conductor's atoms at the bulk's mean volume for an atom. The excess energy is at 0 K, over as much of the bulk crystal as its atoms make. 1 fΩ m² is 10⁻¹⁵ Ω m², and one quantum is 77.5 µS.", "structure_found_by": "It's a flat cut through the crystal. It keeps PBEsol's bulk lattice along its plane, in the shortest repeat. PBEsol relaxed all its atoms, both as cut and from a shaken start with no symmetry. The shaken one ended no lower, to within 4 meV, so PBEsol then relaxed the other. Longer repeats and other packings weren't searched, so it needn't be the lowest form, and a real film might reconstruct or break up. PBEsol's relaxation has 0.1 eV of smearing, and k-points that span 40 Å or more. With those it also tried a start with parallel moments and one with mixed signs. As in the bulk, it was relaxed with moments, and the lowest state was kept. The other methods start from its moments. Each method's final run also started from larger moments, whose state is taken, with no further relaxation, if it's over 3 meV lower. Another magnetic order may be lower still.", "tests": "Our sums gave free electrons' exact conductance within 1% in one, two and three dimensions, but they can miscount at a node or a small gap, usually upwards, unless the mesh there is very fine. Several metals' bulk conductances are within about 1% of those that a second code, our DFT code, gave by another method, and CoSi's and CuAl2's within 3%. A finer mesh moved most tested bulks' by at most about 1%. In seven films, of Cu, Ru, Mo, NiAl, MoP, CoSi and NbAs, a cutoff of 600 eV, 5 Å more vacuum, denser k-points or a finer mesh for the bands moved r²SCAN's conductance by at most 1.1%, its excess energy by 0.4% and its work function by 0.03 eV (0.7%). ", "lab_check": "The conductance hasn't been checked against measurements. The work functions missed our check, on 24 clean faces of ten elements, in films of 1.5 nm or more, against Derry, Kern and Worth's recommended values (as arXiv:1902.07811 quotes them). On average r²SCAN's were 0.28 eV (5.9%) off, PBEsol's 0.20 eV (4.2%) and RPBE's 0.41 eV (8.7%), mostly too low, where our mark was 5%. Their changes between faces were 38 to 43% off, against a mark of 35%, though about 89% had the right sign.", "results": {"PBEsol": {"ballistic_conductance_along": {"[011]": {"in_quanta_of_2e2_over_h_per_nm_of_width": 12.1, "per_area_of_the_cross_section_per_fOhm_m2": 1.8, "the_bulk's_per_fOhm_m2": 1.9, "over_the_bulk's": 0.946, "quanta_with_the_chemical_potential_shifted_by_eV": {"-0.2": 11.1, "-0.1": 11.4, "+0.1": 11.6, "+0.2": 9.97}, "percent_in_the_up_spin": 32, "conductivity_over_the_bulk's_if_all_states_had_one_lifetime": 0.964}, "[001]": {"in_quanta_of_2e2_over_h_per_nm_of_width": 11.9, "per_area_of_the_cross_section_per_fOhm_m2": 1.77, "the_bulk's_per_fOhm_m2": 1.94, "over_the_bulk's": 0.912, "quanta_with_the_chemical_potential_shifted_by_eV": {"-0.2": 11.3, "-0.1": 11.2, "+0.1": 11.7, "+0.2": 10.2}, "percent_in_the_up_spin": 31, "conductivity_over_the_bulk's_if_all_states_had_one_lifetime": 0.964}}, "density_of_states_at_the_chemical_potential_per_eV_and_atom_of_the_conductor": 1.67, "the_bulk's_density_of_states": 1.67, "work_function_eV": 5.01, "excess_energy_eV_per_atom": 0.656, "excess_energy_per_nominal_surface_J_m2": 2.63, "moments_in_the_atoms'_spheres_muB": {"least": 0.63, "most": 0.73, "sum": 2.09}}, "r²SCAN": {"lengths_scaled_by": 1.0049, "ballistic_conductance_along": {"[011]": {"in_quanta_of_2e2_over_h_per_nm_of_width": 11.6, "per_area_of_the_cross_section_per_fOhm_m2": 1.72, "the_bulk's_per_fOhm_m2": 1.7, "over_the_bulk's": 1.01, "quanta_with_the_chemical_potential_shifted_by_eV": {"-0.2": 12.5, "-0.1": 12.4, "+0.1": 11.3, "+0.2": 11.1}, "percent_in_the_up_spin": 34, "conductivity_over_the_bulk's_if_all_states_had_one_lifetime": 0.967}, "[001]": {"in_quanta_of_2e2_over_h_per_nm_of_width": 11.2, "per_area_of_the_cross_section_per_fOhm_m2": 1.66, "the_bulk's_per_fOhm_m2": 1.68, "over_the_bulk's": 0.99, "quanta_with_the_chemical_potential_shifted_by_eV": {"-0.2": 12.5, "-0.1": 12.0, "+0.1": 11.3, "+0.2": 11.0}, "percent_in_the_up_spin": 33, "conductivity_over_the_bulk's_if_all_states_had_one_lifetime": 0.967}}, "density_of_states_at_the_chemical_potential_per_eV_and_atom_of_the_conductor": 1.32, "the_bulk's_density_of_states": 1.2, "work_function_eV": 4.92, "excess_energy_eV_per_atom": 0.645, "excess_energy_per_nominal_surface_J_m2": 2.56, "moments_in_the_atoms'_spheres_muB": {"least": 0.73, "most": 0.8, "sum": 2.33}}, "RPBE": {"lengths_scaled_by": 1.026, "ballistic_conductance_along": {"[011]": {"in_quanta_of_2e2_over_h_per_nm_of_width": 11.5, "per_area_of_the_cross_section_per_fOhm_m2": 1.67, "the_bulk's_per_fOhm_m2": 1.74, "over_the_bulk's": 0.955, "quanta_with_the_chemical_potential_shifted_by_eV": {"-0.2": 11.1, "-0.1": 10.9, "+0.1": 11.0, "+0.2": 9.59}, "percent_in_the_up_spin": 33, "conductivity_over_the_bulk's_if_all_states_had_one_lifetime": 0.963}, "[001]": {"in_quanta_of_2e2_over_h_per_nm_of_width": 11.2, "per_area_of_the_cross_section_per_fOhm_m2": 1.63, "the_bulk's_per_fOhm_m2": 1.76, "over_the_bulk's": 0.924, "quanta_with_the_chemical_potential_shifted_by_eV": {"-0.2": 11.3, "-0.1": 10.7, "+0.1": 11.1, "+0.2": 9.8}, "percent_in_the_up_spin": 31, "conductivity_over_the_bulk's_if_all_states_had_one_lifetime": 0.963}}, "density_of_states_at_the_chemical_potential_per_eV_and_atom_of_the_conductor": 1.78, "the_bulk's_density_of_states": 1.73, "work_function_eV": 4.67, "excess_energy_eV_per_atom": 0.516, "excess_energy_per_nominal_surface_J_m2": 1.97, "moments_in_the_atoms'_spheres_muB": {"least": 0.66, "most": 0.74, "sum": 2.14}}}, "agreement_on_the_conductance_per_area": {"[011]": {"range_across_methods_as_percent_of_their_mean": 8, "it_is": "within 3% of the bulk's in at least one method"}, "[001]": {"range_across_methods_as_percent_of_their_mean": 8, "it_is": "within 3% of the bulk's in at least one method"}}, "inside_the_film": {"about": "In PBEsol. The shares of the conductance along [011] weigh each state by its projections on the atoms' spheres, which favour d orbitals.", "layers": 3, "spacings_of_the_top_layers_in_the_bulk_and_here_A": [[1.731, 1.681], [1.731, 1.681]], "percent_of_the_conductance_by_layer_from_the_top": [["Ni", 33.7], ["Ni", 32.7], ["Ni", 33.7]]}, "structure_in_PBEsol": {"repeat_A": [[2.4478, 0.0, 0.0], [0.0, 2.4478, 0.0]], "currents'_directions": {"[011]": [1.0, 0.0, 0.0], "[001]": [0.707, 0.707, 0.0]}, "atoms_A": [["Ni", 0.0, 0.0, 7.569], ["Ni", 1.224, 1.224, 9.25], ["Ni", 0.0, 0.0, 10.931]], "their_moments_muB": [0.73, 0.64, 0.73]}, "run_times": ["PBEsol relaxation of a bulk crystal, in VASP, 2 runs (1 atoms): 11 to 24 s each on 16 vCPUs (AMD EPYC, Intel Xeon).", "PBEsol bands of a bulk crystal, in VASP (1 atoms): 44 s on 16 vCPUs (AMD EPYC).", "r²SCAN relaxation of a bulk crystal, in VASP, 2 runs (1 atoms): 54 to 55 s each on 16 vCPUs (AMD EPYC, Intel Xeon).", "r²SCAN bands of a bulk crystal, in VASP (1 atoms): 229 s on 16 vCPUs (AMD EPYC).", "RPBE relaxation of a bulk crystal, in VASP, 2 runs (1 atoms): 16 to 18 s each on 16 vCPUs (AMD EPYC, Intel Xeon).", "RPBE bands of a bulk crystal, in VASP (1 atoms): 101 s on 16 vCPUs (AMD EPYC).", "PBEsol relaxation of a film, in VASP, 3 runs (3 atoms): 42 to 203 s each on 16 vCPUs (AMD EPYC).", "PBEsol single point of a film, in VASP, 3 runs (3 atoms): 29 to 64 s each on 16 vCPUs (AMD EPYC, Intel Xeon).", "PBEsol bands of a film, in VASP (3 atoms): 621 s on 16 vCPUs (AMD EPYC).", "PBEsol single point of a bulk crystal, in VASP (1 atoms): 72 s on 16 vCPUs (Intel Xeon).", "r²SCAN bands of a film, in VASP (3 atoms): 1,520 s on 16 vCPUs (Intel Xeon).", "r²SCAN single point of a film, in VASP (3 atoms): 206 s on 16 vCPUs (AMD EPYC).", "r²SCAN single point of a bulk crystal, in VASP (1 atoms): 136 s on 16 vCPUs (AMD EPYC).", "RPBE bands of a film, in VASP (3 atoms): 606 s on 16 vCPUs (AMD EPYC).", "RPBE single point of a film, in VASP (3 atoms): 97 s on 16 vCPUs (AMD EPYC).", "RPBE single point of a bulk crystal, in VASP (1 atoms): 67 s on 16 vCPUs (AMD EPYC)."]}